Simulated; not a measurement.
{"formula": "Ti3O3N2", "space_group": "Cmcm", "property": "orbital make-up of the electronic states", "method": {"name": "r²SCAN, with Löwdin's projections of the states", "program": "our DFT code", "known_error": "In our tests on 61 crystals, our DFT code and VASP agreed within 0.05 eV on a centre and 1 point on a share nine times in ten, but another choice of orbitals often changes a share by 10 to 60% of itself, and typically moves a centre by 0.1 eV, or by 0.3 for an early metal's d and 0.7 for a metal's p."}, "notes": ["Our DFT code projects the states on free atoms' orbitals, made orthogonal by Löwdin's method, and our own script averages over energy, so counts and shares are approximate.", "A shell's centre is the mean energy of the middle 80% of its filled states, over all its element's atoms, and its marks are the means around their 10% and 90% points. Its count includes its share of the bonds, so a formally empty shell has one too.", "What a shell has below the lowest energy that is counted, as in the 2s bands of N, O and F, is left out, so its count can be short.", "Energies are from the valence-band top, and states are counted down to −12 eV. A shell may have gaps between its marks, so its centre is a mean and needn't be a level. Weight in a distant band can pull a mark far out, and the centre too.", "The shares of the highest filled and the lowest empty state are means over any states that are degenerate with them. Those within 0.3 eV can differ, since a flatter band nearby can outweigh that state.", "The rest of the states lies in shells that aren't named, such as most elements' outer s, or in no orbital, as between the atoms. Most metals' empty p shells aren't projected on, so their neighbours' counts and shares take in part of that weight.", "The remaining notes are on the crystal's structure and ground state.", "The gap in r²SCAN is typically 20 to 30% too narrow, by our tests."], "values": {"filled_shells": {"Ti 3d": {"electrons_per_atom": 2.0, "centre_eV": -3.53, "lower_mark_eV": -5.1, "upper_mark_eV": -1.4}, "O 2p": {"electrons_per_atom": 4.9, "centre_eV": -3.58, "lower_mark_eV": -5.2, "upper_mark_eV": -1.5}, "N 2p": {"electrons_per_atom": 4.1, "centre_eV": -2.3, "lower_mark_eV": -4.6, "upper_mark_eV": -0.6}}, "shares_within_0.3_eV_of_the_valence_band_top_percent": {"N 2p": 66, "O 2p": 21, "Ti 3d": 10, "the rest": 3}, "shares_within_0.3_eV_of_the_conduction_band_bottom_percent": {"Ti 3d": 93, "N 2p": 3, "O 2p": 3, "the rest": 1}, "shares_of_the_highest_filled_state_percent": {"N 2p": 71, "O 2p": 21, "Ti 3d": 6, "the rest": 2}, "shares_of_the_lowest_empty_state_percent": {"Ti 3d": 99}}, "structure": {"cell": {"a": 3.813, "b": 9.749, "c": 9.833}, "sites": [["Ti", "4c", 0, 0.1992, 0.25], ["Ti", "8f", 0, 0.1433, 0.5528], ["O", "4c", 0, 0.7511, 0.25], ["O", "8f", 0, 0.0449, 0.118], ["N", "8f", 0, 0.3071, 0.0772]], "relaxed_in": "r²SCAN", "starting_structure": "a calculated one from the Materials Project"}, "ground_state": {"method": "r²SCAN", "program": "our DFT code", "energy_above_hull_meV_per_atom": 14, "magnetic_order": "none"}, "run_times": {"this_property": ["Our DFT code, r²SCAN single point with density of states (16 atoms, 147 k-points, 1,536-point k-mesh for the density of states): 22 s on 16 vCPUs (AMD EPYC)."]}}